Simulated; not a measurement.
{"formula": "FeHfBr6", "space_group": "C2/c", "property": "magnetic ordering temperature, exchange couplings and magnons", "method": {"name": "r²SCAN+U+rVV10 (U = 2.5 eV on Fe) fit to collinear orders' energies, with a classical Monte Carlo", "program": "The DFT code and UppASD 6.0.2", "known_error": "On oxides and fluorides with a U it was mostly too low, and came within a quarter of the measured ordering temperature for 7 of 9 in our first test but only 1 of 11 in a second, where it gave 0.1 to 2 times the measured one, and it was far too high for a ferromagnetic iodide."}, "notes": ["These values belong to the calculated collinear order, which may well not be the real one, and another order would have others.", "The couplings are from the energies of collinear orders, with the relaxed crystal held. 15 runs were made, in cells of up to 32 atoms. The k-meshes have 12 to 24 points.", "The model leaves out anisotropy, which can hold a collinear order against a small gain.", "The Curie–Weiss temperature is much rougher than an ordering temperature, and can have the wrong sign where couplings compete.", "A coupling's neighbours are the number of such pairs that an atom of its first site has, on average.", "With the same couplings, quantum spins S would have mean-field and Curie–Weiss temperatures (S + 1)/S times as large as these classical ones.", "With a U the couplings and magnons may still be too strong. Classical spins order too low, which can hide that in the temperature.", "The values leave out spin–orbit coupling.", "The remaining notes are on the crystal's structure and ground state.", "The crystal's structure is within 0.1 Å of space group P-31c.", "In our tests on five chlorides and bromides, the gap in r²SCAN with a U was up to 1.5 eV too narrow.", "r²SCAN+U+rVV10 can choose the wrong magnetic order, or give one to a crystal that really has none.", "With a U, an order of the d orbitals can distort a crystal far more than it really does."], "caution": "Some of these results are doubtful; see the notes after them.", "values": {"neel_temperature_K": null, "mean_field_temperature_K": null, "curie_weiss_temperature_K": -4.8, "model_keeps_the_order": false, "magnon_bandwidth_meV": null, "mean_spins_with_what_they_induce_μB": {"Fe": 4.0}, "chief_couplings": [{"pair": "Fe–Fe", "distance_Å": 6.22, "neighbours": 2, "spins": "opposed", "J_meV": -0.02}, {"pair": "Fe–Fe", "distance_Å": 6.58, "neighbours": 2, "spins": "parallel", "J_meV": -0.15}, {"pair": "Fe–Fe", "distance_Å": 6.58, "neighbours": 4, "spins": "parallel", "J_meV": -0.05}, {"pair": "Fe–Fe", "distance_Å": 9.04, "neighbours": 2, "spins": "opposed", "J_meV": -0.15}, {"pair": "Fe–Fe", "distance_Å": 9.04, "neighbours": 2, "spins": "opposed", "J_meV": -0.11}, {"pair": "Fe–Fe", "distance_Å": 9.04, "neighbours": 2, "spins": "opposed", "J_meV": -0.1}]}, "structure": {"cell": {"a": 6.587, "b": 11.385, "c": 12.438, "beta": 90.21}, "sites": [["Fe", "4e", 0, 0.0002, 0.25], ["Hf", "4e", 0, 0.336, 0.25], ["Br", "8f", 0.1506, 0.1685, 0.3708], ["Br", "8f", 0.1707, 0.4917, 0.3731], ["Br", "8f", 0.1751, 0.16, 0.8707]], "relaxed_in": "r²SCAN+U+rVV10 (U = 2.5 eV on Fe)", "starting_structure": "a calculated one, made by putting other elements into a structure from the Materials Project or the Crystallography Open Database and relaxing it with the learned potential PET-OMat"}, "ground_state": {"method": "r²SCAN+U+rVV10", "program": "dft", "energy_above_hull_meV_per_atom": 0, "magnetic_order": "antiferromagnetic"}, "notes_on_the_results": {"notes": ["They are fitted to E = −Σ J e·e over pairs of unit vectors, so a positive J favours parallel spins. There are 6 couplings, out to 9.0 Å, which take in those of longer bonds. The fit has no separate term for one bond within that reach, at 9.06 Å, so its coupling is either missing or taken in by others. The fit misses the energies by 0.00 meV per spin, where those energies span 0.84 meV per spin. One of the orders lies 0.08 meV per spin below the calculated order.", "All of one atom's couplings add up to: Fe +0.28 meV. In such a sum each counts as positive where it favours this order. In the model, parallel spins lie 0.76 meV per spin above this order, with the structure held.", "Cooled in UppASD, the model ends in a spiral or canted state, 0.28 meV per spin below this order. That gain is 66.4% of the cooled state's energy. In that state the Fe–Fe pairs at 6.58 Å that are parallel in this order have a mean cosine of −0.33, and the Fe–Fe pairs at 9.04 Å that are opposed in this order have a mean cosine of −0.72.", "In a classical Monte Carlo (UppASD) the cooled state orders at 2.3 K, against 3.2 K in mean field. Since that state isn't the collinear order that was calculated, neither of its temperatures is given as a value. The order's stiffness depends on distant couplings, which stand in for all longer ones, so the Monte Carlo's figure is rough.", "The remaining notes are on the crystal's structure and ground state.", "The crystal's relaxation began in space group P-31c with 16 atoms in the primitive cell, and didn't keep that symmetry."]}, "run_times": {"this_property": ["r²SCAN+U+rVV10 single point, 15 runs (spin-polarised): from 9 s (16 atoms, 24 k-points) to 1.9 min (32 atoms, 12 k-points) on 16 vCPUs, summing to 13 min.", "UppASD, classical Heisenberg Monte Carlo temperature scan with the model's ground state (2 spins and 14 couplings per cell, supercells of some thousands of spins): 41 s on 16 vCPUs (AMD EPYC).", "Together these used 3.8 vCPU-hours."]}}